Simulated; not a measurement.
{"film": "amorphous In–Al–Zn oxide (In:Al:Zn = 1:1:1)", "atoms_in_a_cell": {"In": 22, "Al": 22, "Zn": 22, "O": 88}, "method": "Plane-wave PAW calculations in our DFT code, on periodic amorphous cells of 52 to 72 metal atoms, which a learned potential quenched and r²SCAN relaxed. The other methods are single points there, and the nuclei are at rest. DD-PBE0 has 1/ε∞ of exact exchange, and HISS is a double range-separated hybrid. DD-RSH-CAM has Thomas and Fermi's range here, counting any filled outer d shells, which isn't fitted to ε(q) as the published method's is. In the gaps that share is 0.304 and that range 1.25 Å⁻¹, while for ε∞ DD-PBE0's share is 1.11 over r²SCAN's ε∞ of the cell. The structures are from the one k-point (¼, ¼, ¼), and the levels and masses from a 2×2×2 mesh that includes Γ. Permittivities are by perturbation theory, with the field on a shifted 2×2×2 mesh in r²SCAN, and at that one k-point in DD-PBE0, which lowered a hybrid's ε∞ by 1% in a cell of InGaZnO₄. The middle of the smooth cutoff is at 540 eV, or 510 in the hybrids and 570 in TASK, and the ageing's trials were at 330.", "film's_making": "The film is modelled by 6 cubic and periodic cells of 154 atoms, with no surface and no hydrogen of their own. They're fully oxidised (In at +3, Al at +3, Zn at +2), so no cation dopes them, and they have no carriers. A learned potential cooled each from a melt, at 30 K/ps from 1,900 to 700 K, at no pressure. Its cations began mixed at random, and cells so small can't show whether they would separate. r²SCAN relaxed the cells to zero pressure, though a cube keeps a shear stress, mostly of 1 to 2 GPa, and aged them: it put a vacancy (neutral, and +2) or a proton at each O, or a hydride beside each metal atom, relaxed, undid that and relaxed again, and kept forms that were over 0.04 eV lower with no O–O or metal–metal bond. A wider search can still find lower ones. A sputtered or ALD film isn't made so, and its structure may differ.", "definitions": "The gap is from the highest filled level to the lowest empty one. The former is a localised tail state, so it isn't a Tauc gap. An edge's zero is the electrostatic potential within 0.5 Å of the O nuclei, less the free atom's, as a mean. It depends on the PAW datasets, so only changes between films in one method mean anything. Those aren't band offsets, since the zero moves with O's neighbours, as a core level does. The mass is the mean of three at the conduction band's minimum, with no carriers. The ions' part is harmonic and at fixed strain, and one soft mode can raise it greatly, so a film's is its cells' median. A metal atom is bonded to each O within 2.65 Å for In, 2.35 Å for Al and 2.5 Å for Zn. The number of atoms that a state is spread over is the inverse of the sum of their shares' squares. Bragg strength is the mean of the three largest |⟨exp(ik·r)⟩|², and crystal-like atoms are counted by Steinhardt's q₆, each for the more ordered of the cations and the anions. A cell that passed 0.35 or 25% was dropped.", "known_errors": "The following tests are of the same methods in amorphous In–Ga–Zn oxides, and not in this film. In one cell of InGaZnO₄, Γ alone gave gaps within 0.05 eV (1.1%) of this mesh's in r²SCAN, TASK, HSE06, PBE0, DD-RSH-CAM and G₀W₀, and finer meshes raised r²SCAN's ε∞ by 0.4%. G₀W₀'s gap there, at Γ, was 21% wider from HSE06 than from r²SCAN. Before any ageing, eight cells of InGaZnO₄ that were three times as large had mean gaps at Γ 11 ± 4% narrower in r²SCAN and 7 ± 2% in HSE06 than eight of 168 atoms (with standard errors). So the gap isn't converged in size, probably since a larger cell holds a deeper tail state. In r²SCAN those cells were 1.3 ± 0.8% denser, and their mean bonds 0.1 to 0.2% longer. For ten cells drawn at random across the films, r²SCAN in VASP (at 600 eV, with its own PAW datasets) gave gaps at Γ 1.2 to 2.7% narrower than our DFT code's, and pressures of 0.8 to 1.1 GPa, which our DFT code's stiffnesses turn into 0.8 to 1.2% more volume. With harder datasets, at 750 eV and Γ alone, one of them had −0.6 GPa.", "lab_check": "Measured amorphous oxides with Sn, Si or Mg were compared with the nearest of our films, or with a mean of two. Films with W, Al, Hf or any other added cation weren't checked, nor were any masses, edges or permittivities. Four densities, of In–Si and In–Sn oxides, were 7.2% off in r²SCAN (root mean square), and their changes by 60% of the measured ones, which misses our bars of 5 and 50%. In–Si's three were 5 to 9% too high and In–Sn's 4% too low, but they were measured in different ways. With no bar set, ours were 16 and 21% denser than an ALD Sn–Zn oxide and SnO₂ from solution. The peaks of nine In–O, Sn–O and Zn–O bond lengths were 0.8% off (root mean square), within our bar of 2%. Against six measured gaps of oxides with Sn or Mg, HSE06's were 17 to 45% too narrow (31% on average), which misses our bar of 15%, r²SCAN's 63% and TASK's 36%, while DD-RSH-CAM's were on average 18% too wide. HISS's and DD-PBE0's were 12 and 15% off, either way (root mean squares). No method gave the changes from film to film better than guessing none, though the papers' ways of reading a gap differ by about as much as their films do. A measured gap is an extrapolated onset, which leaves out the tail states that set these.", "cell": 3, "structure_in_r²SCAN": {"cube's_side_Å": 12.5528, "positions_Å": ["In 5.950 5.167 8.847", "In 1.683 10.942 9.093", "In 11.398 3.187 7.630", "In 7.039 8.204 8.139", "In 0.093 7.651 8.139", "In 3.442 7.752 8.928", "In 11.059 6.810 1.848", "In 10.868 0.322 1.545", "In 3.508 10.222 3.973", "In 10.697 10.809 10.858", "In 11.224 1.997 11.067", "In 0.292 5.349 11.404", "In 5.159 11.185 8.951", "In 6.556 10.511 4.530", "In 9.296 5.553 6.856", "In 3.762 0.229 6.538", "In 5.120 0.956 3.661", "In 0.092 5.098 5.325", "In 11.153 2.377 4.427", "In 1.490 0.182 3.402", "In 3.473 4.697 11.358", "In 4.186 4.037 5.628", "Al 1.917 3.432 3.358", "Al 9.822 9.614 3.095", "Al 7.254 3.357 4.927", "Al 7.960 6.455 11.021", "Al 1.496 2.358 6.394", "Al 8.245 10.796 7.310", "Al 9.950 4.450 10.069", "Al 3.008 6.234 3.725", "Al 0.072 9.895 4.874", "Al 8.567 2.700 2.189", "Al 5.119 2.336 0.419", "Al 6.788 1.702 7.762", "Al 4.857 7.667 5.832", "Al 7.676 3.529 11.822", "Al 9.642 5.247 3.980", "Al 7.738 5.752 1.462", "Al 7.985 0.751 4.908", "Al 3.376 12.230 1.113", "Al 9.618 0.500 9.044", "Al 8.177 8.279 5.338", "Al 3.545 10.051 11.597", "Al 5.679 9.948 1.194", "Zn 2.173 4.850 8.190", "Zn 1.186 1.667 0.621", "Zn 4.302 2.553 8.516", "Zn 1.829 2.328 9.820", "Zn 2.009 7.485 0.925", "Zn 2.016 7.697 5.920", "Zn 0.288 12.538 6.524", "Zn 11.247 10.503 7.669", "Zn 4.983 7.288 1.845", "Zn 11.189 7.579 5.240", "Zn 11.780 9.589 0.911", "Zn 10.617 11.988 4.457", "Zn 5.096 4.229 2.463", "Zn 8.486 8.894 0.332", "Zn 5.447 7.841 11.124", "Zn 6.931 0.894 10.547", "Zn 10.518 7.811 10.222", "Zn 0.870 11.857 11.865", "Zn 11.622 3.752 1.757", "Zn 3.954 0.598 10.900", "Zn 8.019 12.016 1.915", "Zn 0.891 8.602 10.995", "O 2.214 3.377 5.121", "O 7.460 6.174 7.754", "O 4.197 6.213 5.070", "O 7.764 2.248 3.678", "O 1.495 6.392 4.582", "O 0.365 8.709 6.125", "O 8.002 6.921 0.152", "O 1.826 4.346 10.057", "O 11.640 3.986 10.346", "O 11.731 2.063 0.657", "O 7.945 1.001 8.906", "O 3.579 12.211 2.863", "O 3.148 4.634 2.995", "O 9.996 3.539 2.943", "O 4.482 1.839 5.394", "O 10.025 8.725 1.609", "O 1.416 10.612 3.970", "O 7.943 3.967 1.014", "O 6.413 8.375 5.418", "O 11.695 11.126 5.746", "O 6.980 12.396 3.568", "O 9.716 0.974 5.016", "O 1.712 8.864 9.120", "O 3.736 2.434 10.369", "O 2.383 8.890 12.137", "O 11.279 6.068 3.846", "O 5.773 4.032 4.402", "O 7.094 7.696 10.159", "O 9.605 11.508 8.184", "O 3.206 7.471 2.494", "O 0.090 11.764 8.211", "O 6.854 10.301 8.284", "O 5.597 12.140 10.691", "O 9.239 3.184 11.092", "O 9.699 9.137 11.367", "O 2.051 5.850 12.390", "O 5.030 7.626 7.611", "O 9.970 0.164 10.771", "O 2.422 1.866 7.858", "O 3.370 11.232 7.913", "O 6.580 2.158 11.922", "O 4.628 4.000 0.296", "O 8.420 4.598 5.117", "O 1.608 12.229 1.062", "O 4.061 4.437 7.693", "O 2.750 11.515 10.880", "O 8.365 9.384 4.002", "O 4.285 10.836 0.490", "O 11.096 8.936 8.722", "O 1.878 0.603 5.506", "O 9.738 4.231 8.345", "O 0.180 10.457 10.727", "O 6.243 3.164 8.527", "O 5.410 8.426 0.364", "O 0.101 7.987 1.101", "O 11.609 5.237 0.593", "O 2.012 6.720 7.674", "O 0.794 1.338 11.195", "O 7.323 1.980 6.113", "O 5.335 0.686 7.951", "O 7.793 11.729 5.902", "O 0.763 3.966 7.160", "O 1.994 2.011 2.360", "O 10.913 1.655 8.898", "O 10.837 4.058 5.689", "O 11.497 11.339 0.321", "O 5.467 2.275 2.130", "O 4.485 6.243 10.141", "O 11.493 6.407 6.840", "O 11.958 0.606 3.349", "O 5.304 9.733 2.913", "O 7.099 4.919 10.855", "O 7.361 10.435 0.995", "O 9.568 6.131 10.415", "O 9.267 6.945 5.240", "O 8.946 1.142 1.433", "O 9.069 6.067 2.521", "O 8.603 9.097 6.854", "O 4.766 11.488 5.142", "O 12.405 7.106 10.329", "O 9.825 11.347 2.772", "O 3.533 8.760 5.436", "O 6.134 5.862 2.113", "O 4.439 9.341 10.200", "O 3.935 1.057 0.243", "O 0.165 3.695 3.465", "O 11.286 9.149 3.977", "O 12.315 1.827 6.196"]}, "network_in_r²SCAN": {"percent_of_atoms_by_their_number_of_bonds": {"In": {"4": 5, "5": 59, "6": 36}, "Al": {"4": 86, "5": 14}, "Zn": {"3": 14, "4": 68, "5": 18}, "O": {"3": 62, "4": 38}}, "bonds'_quartiles_Å": {"In–O": [2.102, 2.158, 2.228], "Al–O": [1.75, 1.769, 1.794], "Zn–O": [1.939, 1.981, 2.035]}, "percent_of_linked_polyhedra_that_share": {"a corner": 83, "an edge": 17, "a face": 0}, "radius_of_a_cell's_widest_void_to_the_nuclei_Å": 2.6, "Bragg_strength": 0.14, "percent_of_crystal-like_atoms": 1, "mean_Bader_charges_e": {"In": 1.94, "Al": 2.57, "Zn": 1.3, "O": -1.45}}, "edge_states_in_HSE06": {"highest_filled": {"atoms_that_it_is_spread_over": 6, "percent_on": {"In": 3, "Al": 1, "Zn": 2, "O": 93}}, "lowest_empty": {"atoms_that_it_is_spread_over": 118, "percent_on": {"In": 25, "Al": 6, "Zn": 17, "O": 52}}}, "warnings_on_these_values": ["permittivities: soft_polar_mode", "DD-PBE0's ε∞: coarse_field_mesh"], "values": {"gap, in eV": {"r²SCAN": 1.76, "TASK": 2.81, "HSE06": 2.82, "HISS": 3.73, "DD-PBE0": 4.04, "DD-RSH-CAM": 4.76}, "valence edge against a reference at the O atoms, in eV": {"r²SCAN": -10.34, "TASK": -10.92, "HSE06": -11.11, "HISS": -12.16, "DD-PBE0": -11.91, "DD-RSH-CAM": -12.68}, "conduction edge against a reference at the O atoms, in eV": {"r²SCAN": -8.58, "TASK": -8.11, "HSE06": -8.3, "HISS": -8.43, "DD-PBE0": -7.87, "DD-RSH-CAM": -7.92}, "electron's effective mass, in m₀": {"r²SCAN": 0.317, "TASK": 0.389, "HSE06": 0.334}, "optical permittivity ε∞": {"r²SCAN": 3.59, "DD-PBE0": 3.22}, "ions' part of the static permittivity": {"r²SCAN": 9.3}, "density, in g/cm³": {"r²SCAN": 5.01}, "mean In–O bond, in Å": {"r²SCAN": 2.173}, "mean Al–O bond, in Å": {"r²SCAN": 1.785}, "mean Zn–O bond, in Å": {"r²SCAN": 1.994}, "mean number of bonds of In": {"r²SCAN": 5.32}, "mean number of bonds of Al": {"r²SCAN": 4.14}, "mean number of bonds of Zn": {"r²SCAN": 4.05}, "mean number of bonds of O": {"r²SCAN": 3.38}}, "run_times": ["single points in r²SCAN, TASK, HSE06, HISS, DD-PBE0, DD-RSH-CAM, with the search for lower states, in our DFT code (154 atoms): 136 s on one H100.", "effective masses by perturbation theory, in r²SCAN, TASK and HSE06, in our DFT code (154 atoms): 19 s on one H100.", "permittivities by perturbation theory, in r²SCAN and then DD-PBE0, in our DFT code (154 atoms): 71 s on one H100."]}